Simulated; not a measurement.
{"material": "amorphous Si₄₇Al₄₆Ti₇ oxynitride with 11% N", "family": "silicate, aluminate and oxynitride glasses", "design": {"Al": 46, "Mg": 0, "Sr": 0, "La": 0, "Y": 0, "Sc": 0, "Ta": 0, "Ti": 7, "nitrogen": 11}, "nominal_atomic_percent": {"Si": 17.55, "Al": 17.18, "Ti": 2.61, "O": 55.76, "N": 6.89}, "method": "A learned potential (a NEP fitted to r²SCAN) cooled 16 melts of about 399 atoms from 3675 K at 7 K/ps in LAMMPS. Anions were kept from pairing in the melts, and any percentage of N in the name is of the anions. The densities and neighbours are the potential's, at 300 K, over the 16 that stayed amorphous. The mean coordination counts the anions around a cation, which lie within 2.4 Å of Al, 2.1 Å of Si and 2.55 Å of Ti, or 0.1 Å more for nitrogen. The neighbours are counted in the same way. The rest are means over small cells, which the potential quenched faster. r²SCAN in the DFT code relaxed the atoms without spin, in a cell whose volume the potential had set, and HSE06 was run on the result. A gap lies between a cell's highest filled and lowest empty levels at Γ, so tail and defect states count. The formation energy is from the elements' crystals and O₂ and N₂ molecules, with no correction. The quench is many orders of magnitude faster than any real melt's, and the glass has no hydrogen or pores, so a deposited film may be denser or lighter. This composition may crystallise, unmix or lose nitrogen when it is really melted.", "check_against_measurements": {"summary": "This method's density was compared with 56 measurements on bulk silicate, aluminate and oxynitride glasses, of which 23 were new after the potential's last refit. It was 4% low on average and 11% low at worst, in the only glass with Ta, and a change between two glasses was off by 3.7% (root mean square). Only one glass had Ti, and every one with nitrogen also had Mg, Sr, Sc, Y or La. The number density is the same quantity over the known mean mass, so it has the same errors. No deposited film was compared, and nor was any gap, formation energy or coordination number.", "properties": {"density": {"bar": "met", "least_change_taken_as_resolved": "8%"}, "number density": {"bar": "met", "least_change_taken_as_resolved": "8%"}}}, "density_g_per_cm3": {"mean": 2.659, "standard_error": 0.01}, "atoms_per_nm3": {"mean": 77.344, "standard_error": 0.289}, "mean_coordination": {"mean": 4.211, "standard_error": 0.007}, "formation_energy_ev_per_atom": {"mean": -2.777, "standard_error": 0.009}, "r2scan_gap_ev": {"mean": 2.329, "standard_error": 0.239}, "hse06_gap_ev": {"mean": 3.544, "standard_error": 0.246}, "each_glass_density_g_per_cm3": [2.669, 2.581, 2.662, 2.577, 2.737, 2.705, 2.667, 2.652, 2.644, 2.636, 2.666, 2.619, 2.665, 2.684, 2.687, 2.693], "neighbours": {"Al": {"O": {"number": 3.873, "distance_angstrom": 1.822}, "N": {"number": 0.449, "distance_angstrom": 1.88}}, "Si": {"O": {"number": 3.326, "distance_angstrom": 1.638}, "N": {"number": 0.68, "distance_angstrom": 1.718}}, "Ti": {"O": {"number": 4.144, "distance_angstrom": 1.958}, "N": {"number": 0.719, "distance_angstrom": 1.959}}}, "small_cells": {"asked": 6, "relaxed": 6, "with_hse06": 6, "whose_relaxation_ended_early": 0, "with_crystalline_order": 0}, "run_times": ["a learned potential's quench at 7 K/ps in LAMMPS, 4 melts to a run, 4 runs (399 atoms): 3,558 to 4,199 s each on 4 vCPUs (AMD EPYC).", "a learned potential's quench of 6 small cells in LAMMPS (80 atoms): 260 s on 4 vCPUs (AMD EPYC).", "r²SCAN relaxation, 6 runs (78 to 80 atoms): 36 to 132 s each on 16 vCPUs (Intel Xeon).", "r²SCAN single point, 6 runs (78 to 80 atoms): 8 to 12 s each on 16 vCPUs (Intel Xeon).", "HSE06 single point, 6 runs (78 to 80 atoms): 23 to 40 s each on 16 vCPUs (Intel Xeon)."]}